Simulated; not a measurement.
{"formula": "NbFeCoIr", "space_group": "Pmmm", "property": "orbital make-up of the electronic states", "method": {"name": "r²SCAN, with Löwdin's projections of the states", "program": "our DFT code", "known_error": "In our tests on 61 crystals, our DFT code and VASP agreed within 0.05 eV on a centre and 1 point on a share nine times in ten, but another choice of orbitals often changes a share by 10 to 60% of itself, and typically moves a centre by 0.1 eV, or by 0.3 for an early metal's d and 0.7 for a metal's p."}, "notes": ["Our DFT code projects the states on free atoms' orbitals, made orthogonal by Löwdin's method, and our own script averages over energy, so counts and shares are approximate.", "A shell's centre is the mean energy of the middle 80% of its filled states, over all its element's atoms, and its marks are the means around their 10% and 90% points. Its count includes its share of the bonds, so a formally empty shell has one too.", "Energies are from the Fermi level, and states are counted down to −12 eV, or −17 for Nb 4d. A shell may have gaps between its marks, so its centre is a mean and needn't be a level. Weight in a distant band can pull a mark far out, and the centre too.", "Densities of states are of both spins, and are converged to about 5%, except beside narrow peaks and in dips. Those at the Fermi level are averaged over about 0.1 eV, so beside a steep edge they take in its tail.", "The rest of the states lies in shells that aren't named, such as most elements' outer s, or in no orbital, as between the atoms. Most metals' empty p shells aren't projected on, so their neighbours' counts and shares take in part of that weight.", "These states are calculated without spin–orbit coupling, which would split Ir 5d.", "The remaining notes are on the crystal's structure and ground state.", "r²SCAN puts the magnetic metals Cr, Fe and Co too low in energy beside many of their compounds, so one that has been made can seem unstable, most of all where that element is among its competing phases.", "r²SCAN can give a metal moments that are too large, or that the real one lacks, and can choose the wrong order."], "structure": {"cell": {"a": 3.812, "b": 3.667, "c": 3.853}, "sites": [["Nb", "1a", 0, 0, 0], ["Fe", "1d", 0.5, 0, 0.5], ["Co", "1f", 0.5, 0.5, 0], ["Ir", "1g", 0, 0.5, 0.5]], "relaxed_in": "r²SCAN", "starting_structure": "a calculated one from the Alexandria database"}, "values": {"filled_shells": {"Nb 4d": {"electrons_per_atom": 4.3, "centre_eV": -3.39, "lower_mark_eV": -5.7, "upper_mark_eV": -1.0}, "Fe 3d": {"electrons_per_atom": 6.7, "centre_eV": -2.69, "lower_mark_eV": -4.8, "upper_mark_eV": -0.6}, "Co 3d": {"electrons_per_atom": 7.8, "centre_eV": -1.95, "lower_mark_eV": -4.1, "upper_mark_eV": -0.6}, "Ir 5d": {"electrons_per_atom": 8.0, "centre_eV": -3.53, "lower_mark_eV": -5.4, "upper_mark_eV": -1.1}}, "states_at_the_fermi_level_per_eV_per_atom": 0.64, "mean_states_per_eV_per_atom_in_ranges_from_the_fermi_level": {"−1.5 to 0 eV": 1.17, "−0.3 to 0 eV": 0.79, "0 to 0.3 eV": 0.49, "0 to 1.5 eV": 0.8}, "shares_at_the_fermi_level_percent": {"Co 3d": 35, "Fe 3d": 30, "Ir 5d": 13, "Nb 4d": 12, "the rest": 9}, "states_at_the_fermi_level_per_eV_per_atom_of_its_element": {"Nb 4d": 0.32, "Fe 3d": 0.78, "Co 3d": 0.9, "Ir 5d": 0.32}}, "ground_state": {"method": "r²SCAN", "program": "our DFT code", "energy_above_hull_meV_per_atom": 191, "magnetic_order": "ferromagnetic"}, "notes_on_the_results": {"notes": ["Within 1.5 eV of the Fermi level the density of states, per eV and atom and averaged over about 0.1 eV, is highest (1.46) at the lower end of that range. Within 1.5 eV of the Fermi level it is lowest (0.36) at +0.35 eV."]}, "run_times": {"this_property": ["Our DFT code, r²SCAN single point with density of states (4 atoms, 810 k-points, 5,202-point k-mesh for the density of states, spin-polarised): 22 s on 16 vCPUs (AMD EPYC)."]}}